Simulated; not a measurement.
{"formula": "ErCoC2", "space_group": "Amm2", "property": "orbital make-up of the electronic states", "method": {"name": "r²SCAN, with Löwdin's projections of the states", "program": "our DFT code", "known_error": "In our tests on 61 crystals, our DFT code and VASP agreed within 0.05 eV on a centre and 1 point on a share nine times in ten, but another choice of orbitals often changes a share by 10 to 60% of itself, and typically moves a centre by 0.1 eV, or by 0.3 for an early metal's d and 0.7 for a metal's p."}, "notes": ["Our DFT code projects the states on free atoms' orbitals, made orthogonal by Löwdin's method, and our own script averages over energy, so counts and shares are approximate.", "A shell's centre is the mean energy of the middle 80% of its filled states, over all its element's atoms, and its marks are the means around their 10% and 90% points. Its count includes its share of the bonds, so a formally empty shell has one too.", "Energies are from the Fermi level, and states are counted down to −12 eV, or −17 for Er 5d and C 2p. A shell may have gaps between its marks, so its centre is a mean and needn't be a level. Weight in a distant band can pull a mark far out, and the centre too.", "Densities of states are of both spins, and are converged to about 5%, except beside narrow peaks and in dips. Those at the Fermi level are averaged over about 0.1 eV, so beside a steep edge they take in its tail.", "The rest of the states lies in shells that aren't named, such as most elements' outer s, or in no orbital, as between the atoms. Most metals' empty p shells aren't projected on, so their neighbours' counts and shares take in part of that weight.", "The d shell of Er is wide enough to take in part of the neighbours' states, so its weight in the filled states and at the Fermi level can be too high.", "The remaining notes are on the crystal's structure and ground state.", "Er is calculated as trivalent, with its 4f electrons held in the core, so their moment and levels are left out. Its PAW file is pslibrary's, regenerated with an added f projector that was set by agreement with VASP."], "values": {"filled_shells": {"Er 5d": {"electrons_per_atom": 2.0, "centre_eV": -4.04, "lower_mark_eV": -10.9, "upper_mark_eV": -0.9}, "Co 3d": {"electrons_per_atom": 7.8, "centre_eV": -1.89, "lower_mark_eV": -4.8, "upper_mark_eV": -0.5}, "C 2p": {"electrons_per_atom": 3.3, "centre_eV": -5.24, "lower_mark_eV": -10.1, "upper_mark_eV": -1.8}}, "states_at_the_fermi_level_per_eV_per_atom": 0.35, "mean_states_per_eV_per_atom_in_ranges_from_the_fermi_level": {"−1.5 to 0 eV": 0.69, "−0.3 to 0 eV": 0.36, "0 to 0.3 eV": 0.32, "0 to 1.5 eV": 0.28}, "shares_at_the_fermi_level_percent": {"Co 3d": 58, "C 2p": 19, "Er 5d": 17, "the rest": 6}, "states_at_the_fermi_level_per_eV_per_atom_of_its_element": {"Er 5d": 0.24, "Co 3d": 0.81, "C 2p": 0.13}}, "structure": {"cell": {"a": 3.499, "b": 4.456, "c": 5.933}, "sites": [["Er", "2a", 0, 0, 0], ["Co", "2b", 0.5, 0, 0.3842], ["C", "4e", 0.5, 0.1544, 0.693]], "relaxed_in": "r²SCAN", "starting_structure": "a calculated one from the Materials Project"}, "ground_state": {"method": "r²SCAN", "program": "our DFT code", "energy_above_hull_meV_per_atom": 0, "magnetic_order_without_4f_moments": "none"}, "notes_on_the_results": {"notes": ["Within 1.5 eV of the Fermi level the density of states, per eV and atom and averaged over about 0.1 eV, is highest (1.11) at −1.15 eV. It stays above half of that from −1.43 to −0.88 eV. Within 1.5 eV of the Fermi level it is lowest (0.23) at +0.65 eV."]}, "run_times": {"this_property": ["Our DFT code, r²SCAN single point with density of states (4 atoms, 10×10×10 k-mesh, 6,156-point k-mesh for the density of states): 56 s on 4 vCPUs (AMD EPYC)."]}}